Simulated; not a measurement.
{"formula": "TlMn3S6", "space_group": "P-3m1", "property": "band gap", "method": {"name": "HSE06, without phonons or spin–orbit coupling", "program": "dft", "known_error": "In our tests HSE06 left no gap in two magnets that are measured to have one of about 1 eV or more."}, "notes": ["The calculation keeps the crystal's symmetry, so it could miss a gap that needs orbitals or charges to order, or atoms to pair.", "The remaining notes are on the crystal's structure and ground state.", "Without a U, r²SCAN+rVV10 can turn an insulating sulfide or selenide with moments into a metal, as r²SCAN did GaV₄S₈ in our tests, though most such metals had no gap in HSE06 either.", "r²SCAN+rVV10 can give a metal moments that are too large, or that the real one lacks, and can choose the wrong order."], "caution": "The crystal's structure or ground state is in some doubt; see the notes after the results.", "structure": {"cell": {"a": 3.398, "c": 19.024}, "sites": [["Tl", "1a", 0, 0, 0], ["Mn", "1b", 0, 0, 0.5], ["Mn", "2c", 0, 0, 0.2115], ["S", "2d", "1/3", "2/3", 0.1405], ["S", "2d", "1/3", "2/3", 0.432], ["S", "2d", "1/3", "2/3", 0.7206]], "relaxed_in": "r²SCAN+rVV10", "starting_structure": "a calculated one, made by putting other elements into a structure from the Materials Project or the Crystallography Open Database and relaxing it with the learned potential PET-OMat"}, "values": {"band_gap_eV": 0.0}, "ground_state": {"method": "r²SCAN+rVV10", "program": "dft", "energy_above_hull_meV_per_atom": 21, "band_gap_eV": 0.0, "band_gap_with_spin_orbit_eV": 0.0, "magnetic_order": "ferromagnetic", "kind_of_order_is_decided_in_this_method": false}, "notes_on_the_results": {"notes": ["Neither spin has a gap at the Fermi level in HSE06.", "The remaining notes are on the crystal's structure and ground state.", "The crystal's relaxation moved far from the starting structure.", "The magnetic order is undecided, since the lowest states are too close to rank with confidence."]}, "run_times": {"this_property": ["HSE06 single point with band energies (10 atoms, 144 k-points, bands at 9 k-points, spin-polarised): 87 s on 16 vCPUs (Intel Xeon).", "HSE06 single point with band energies (10 atoms, 144 k-points, bands at 9 k-points, spin-polarised): 1.8 min on 32 vCPUs (Intel Xeon).", "PBEsol+U single point, 6 runs (10 atoms, 25 k-points, spin-polarised): 7 to 20 s each on 4 vCPUs (Intel Xeon), summing to 79 s.", "PBEsol+U search for the lowest filling of the orbitals (10 atoms, 25 k-points, spin-polarised, light settings): 83 s on 4 vCPUs (Intel Xeon).", "Together these used 90 vCPU-minutes."]}}